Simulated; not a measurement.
{"formula": "Ag2CdGaF8", "space_group": "P2/m", "property": "effective masses", "method": {"name": "r²SCAN without spin–orbit coupling or phonons, as the bare bands' conductivity masses, averaged over each edge's carriers at 300 K", "program": "The DFT code and BoltzTraP2 26.3.1"}, "notes": ["A carrier's mass is the harmonic mean over directions.", "The distance to the next band is the least at one k-point, among the states within 0.1 eV of the edge.", "A density-of-states mass is that of one band with both spins which would hold as many carriers.", "The moments are held in their order, which a real crystal may have lost at 300 K. Another order, even of nearly the same energy, can halve or double a heavy mass.", "Values are capped at 50 mₑ. A heavier mass is only rough, and the interpolation's noise can make it far too light.", "Coordinates of k are in the reciprocal axes of the conventional cell.", "The remaining notes are on the crystal's structure and ground state.", "r²SCAN can choose the wrong magnetic order, or give one to a crystal that really has none."], "caution": "Some of these results are doubtful; see the notes after them.", "structure": {"cell": {"a": 5.026, "b": 6.653, "c": 5.163, "beta": 94.14}, "sites": [["Ag", "2i", 0, 0.2639, 0], ["Cd", "1g", 0.5, 0, 0.5], ["Ga", "1h", 0.5, 0.5, 0.5], ["F", "2m", 0.1506, 0, 0.2238], ["F", "2n", 0.185, 0.5, 0.2705], ["F", "4o", 0.3619, 0.2877, 0.6969]], "relaxed_in": "r²SCAN", "starting_structure": "a calculated one from the Alexandria database"}, "values": {"electron_mass_mₑ": 10, "electron_masses_by_direction_mₑ": {"along b": 4.4, "at 3° from [101]": 17, "along [10−1]": "over 50"}, "electron_density_of_states_mass_mₑ": 6.2, "effective_density_of_conduction_states_at_300_K_per_cm3": 3.8e+20, "conduction_bottom_at": "zone-boundary point k = (0, 0.5, 0.5)", "distance_to_the_next_conduction_band_of_its_spin_eV": 2.71, "distance_to_the_conduction_bottom_of_the_other_spin_eV": 2.09, "hole_mass_mₑ": 7.7, "hole_masses_by_direction_mₑ": {"along [101]": 4.2, "along b": 6.8, "along [10−1]": "over 50"}, "hole_density_of_states_mass_mₑ": 7.6, "effective_density_of_valence_states_at_300_K_per_cm3": 5.3e+20, "valence_top_at": "zone-boundary point k = (0, 0, 0.5)", "distance_to_the_next_valence_band_of_its_spin_eV": 0.22, "distance_to_the_valence_top_of_the_other_spin_eV": 0.37}, "ground_state": {"method": "r²SCAN", "program": "dft", "energy_above_hull_meV_per_atom": 41, "magnetic_order": "ferromagnetic", "kind_of_order_is_decided_in_this_method": false}, "notes_on_the_results": {"notes": ["Electrons, whose edge lies at the zone-boundary point k = (0, 0.5, 0.5): 4.42 mₑ along b, 17.4 at 3° from [101] and 72 along [10−1], with a harmonic mean of 10.1. Their density-of-states mass, that of one band with both spins which would hold as many carriers as all their valleys do, is 6.17 mₑ. At the edge's own wavevector, the next band of its spin lies 4.85 eV higher. Among the states within 0.1 eV of the edge, that vertical distance falls to about 2.71 eV. The other spin's edge lies about 2.09 eV higher.", "Holes, whose edge lies at the zone-boundary point k = (0, 0, 0.5): 4.17 mₑ along [101], 6.84 along b and 320 along [10−1], with a harmonic mean of 7.71. Their density-of-states mass, that of one band with both spins which would hold as many carriers as all their valleys do, is 7.65 mₑ. At the edge's own wavevector, the next band of its spin lies 0.33 eV lower. Among the states within 0.1 eV of the edge, that vertical distance falls to about 0.22 eV. The other spin's edge lies about 0.37 eV lower.", "The gap of these bands, 0.35 eV, is well under HSE06's, 0.83, so their edges may be other states than the real ones, or have other shapes.", "The remaining notes are on the crystal's structure and ground state.", "The magnetic order is undecided, since the lowest states are too close to rank with confidence.", "The gap depends on the order: in r²SCAN and on the same k-points, another state, with opposed spins and no net moment, has a gap that is 0.08 eV wider.", "Without a U, the gap in r²SCAN of a compound with moments on an open d shell can be several times too narrow."], "on_the_method": {"known_error": "We have no test on magnets or on bands as narrow as its electrons' and holes', whose masses depend strongly on the functional, and whose real carriers often hop as small polarons."}}, "run_times": {"this_property": ["r²SCAN single point with band energies, 4 runs (12 atoms, 240 k-points, spin-polarised): from 11 s (bands at 298 k-points) to 17 s (bands at 320 k-points) on 16 vCPUs (AMD EPYC), summing to 57 s.", "BoltzTraP2, band interpolation and Boltzmann transport (12 atoms, 5 bands, 354 irreducible k-points): 5 s on 4 vCPUs (Intel Xeon).", "Together these used 16 vCPU-minutes."]}}